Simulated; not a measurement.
{"formula": "CaCoOS", "space_group": "P6_3mc", "property": "electronic permittivity and Born charges", "method": {"name": "HSE06 perturbation theory, with the ions held, on the structure from r²SCAN, in its magnetic order and averaged over that order's domains", "program": "dft", "known_error": "In our tests of HSE06 on 15 magnetic insulators, beside four in which it gave no value or didn't finish, the electronic permittivity was typically 6% from the measured one, and no crystal's mean error was much over 10%, except in two compounds of Eu, whose values were 20 and 51% too high."}, "notes": ["The indices and the reflectance, at normal incidence, hold well below the gap and above the vibrations, and the polarisability is by Clausius and Mossotti's relation. A single permittivity is a mean over directions, and the single index and the reflectance follow from the mean electronic permittivity. The principal indices are listed lowest first, and the birefringence is their spread.", "Tensors have x along a and y in the plane of a and b, and a Born tensor is that of the atom at its site's listed position, with a row for each direction of the field.", "The structure's stability wasn't tested in HSE06.", "The remaining notes are on the crystal's structure and ground state.", "r²SCAN can choose the wrong magnetic order, or give one to a crystal that really has none."], "caution": "Some of these results are doubtful; see the notes after them.", "values": {"electronic_permittivity": 4.72, "refractive_index": 2.17, "principal_refractive_indices": [2.057, 2.23, 2.23], "birefringence": 0.173, "reflectance_below_the_gap": 0.137, "electronic_polarisability_Å3_per_formula_unit": 8.79, "electronic_permittivity_tensor": [[4.97, 0, 0], [0, 4.97, 0], [0, 0, 4.23]], "born_charges_e": [{"site": "Ca", "mean": 2.53, "tensor": [[2.45, 0, 0], [0, 2.45, 0], [0, 0, 2.7]]}, {"site": "Co", "mean": 1.53, "tensor": [[1.46, 0, 0], [0, 1.46, 0], [0, 0, 1.67]]}, {"site": "O", "mean": -2.32, "tensor": [[-1.95, 0, 0], [0, -1.95, 0], [0, 0, -3.05]]}, {"site": "S", "mean": -1.75, "tensor": [[-1.97, 0, 0], [0, -1.97, 0], [0, 0, -1.32]]}]}, "structure": {"cell": {"a": 3.744, "c": 10.954}, "sites": [["Ca", "2b", "1/3", "2/3", 0], ["Co", "2a", 0, 0, 0.2341], ["O", "2a", 0, 0, 0.0641], ["S", "2b", "1/3", "2/3", 0.307]], "relaxed_in": "r²SCAN", "starting_structure": "a calculated one from the Open Quantum Materials Database"}, "ground_state": {"method": "r²SCAN", "program": "dft", "energy_above_hull_meV_per_atom": 0, "magnetic_order": "antiferromagnetic"}, "notes_on_the_results": {"notes": ["Where the gap without exact exchange is narrow or closed, as it is here, HSE06's electronic permittivity can be far off.", "The remaining notes are on the crystal's structure and ground state.", "A non-collinear magnetic order, of which none was calculated, is likely to be lower.", "Without a U, the gap in r²SCAN of a compound with moments on an open d shell can be several times too narrow."]}, "run_times": {"this_property": ["HSE06 single point (32 atoms, 18 k-points, spin-polarised): 2.0 min on 16 vCPUs (AMD EPYC).", "HSE06 DFPT permittivity and Born charges with their ground state (32 atoms, 18 k-points, further k-points of its own for the field's response, spin-polarised): 13 min on 32 vCPUs (AMD EPYC).", "Together these used 7.5 vCPU-hours."]}}